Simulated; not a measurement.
{"formula": "Sr2Rh2GeSi", "space_group": "P4mm", "property": "relaxed structure and formation energy", "method": {"name": "r²SCAN+rVV10", "program": "dft", "known_error": "On layered crystals in our tests, it missed measured formation enthalpies by 0.08 eV per atom and volumes by 1.9% on average. Its competing phases and elements may have used any of our builds. Put on one zero, their energies agreed within 0.13 meV per atom in nine of ten, but about one magnetic run in fifty ended in another state."}, "notes": ["A learned potential took the relaxation's first steps, and DFT finished it. No distortion of lower symmetry was looked for, except any that an order of spins or orbitals brings, so the crystal may be unstable against one.", "The hull is built from a list of measured and predicted phases of these elements, in the same method. Most of those were relaxed by a learned potential and then loosely by DFT, which in a few left the potential's cell as it was.", "In our tests the cohesive energies of 22 transition metals missed by 0.4 eV per atom on average, and a compound carries its elements' errors in proportion.", "The states at the Fermi level are averaged over about 0.1 eV.", "A label such as Sr1 counts that element's sites, in the structure's order.", "Our list of phases has no other structure of this formula, so none was compared."], "caution": "Some of these results are doubtful; see the notes after them.", "structure": {"cell": {"a": 4.1, "c": 8.738}, "sites": [["Sr", "1a", 0, 0, 0], ["Sr", "1b", 0.5, 0.5, 0.3859], ["Rh", "2c", 0.5, 0, 0.6973], ["Ge", "1a", 0, 0, 0.5416], ["Si", "1b", 0.5, 0.5, 0.8319]], "relaxed_in": "r²SCAN+rVV10", "before_relaxation": {"source": "a calculated one from the Open Quantum Materials Database", "space_group": "P4mm", "cell": {"a": 4.149, "c": 8.689}, "sites": [["Sr", "1a", 0, 0, 0], ["Sr", "1b", 0.5, 0.5, 0.3817], ["Rh", "2c", 0.5, 0, 0.6963], ["Ge", "1a", 0, 0, 0.5375], ["Si", "1b", 0.5, 0.5, 0.834]]}}, "values": {"formation_energy_eV_per_atom": -0.793, "energy_above_hull_meV_per_atom": 36, "cohesive_energy_eV_per_atom": 4.86, "band_gap_eV": 0.0, "states_at_fermi_level_per_eV_per_atom": 0.45, "unenhanced_sommerfeld_coefficient_mJ_per_K2_per_mol_of_atoms": 1.05, "density_g_per_cm3": 5.45, "volume_Å3_per_atom": 24.48, "magnetic_order": "none", "dimensions_of_bonding": 2, "is_polar": true, "nearest_neighbours_Å": {"Rh–Si": 2.36, "Rh–Ge": 2.46, "Sr–Ge": 3.2, "Sr–Si": 3.25}, "neighbours": {"Sr1": "4 Si at 3.25 Å, 4 Rh at 3.35 Å, 1 Ge at 4.01 Å and 4 Sr at 4.10 Å [1 more Ge at 4.73 Å]", "Sr2": "4 Ge at 3.20 Å, 4 Rh at 3.41 Å, 1 Si at 3.90 Å and 4 Sr at 4.10 Å", "Rh": "2 Si at 2.36 Å, 2 Ge at 2.46 Å, 4 Rh at 2.90 Å and 4 Sr (2 at 3.35 and 2 at 3.41 Å)", "Ge": "4 Rh at 2.46 Å and 4 Sr at 3.20 Å", "Si": "4 Rh at 2.36 Å and 4 Sr at 3.25 Å [1 more Sr at 3.90 Å]"}, "shortest_distances_of_other_pairs_Å": {"Ge–Si": 3.85}, "lowest_mixture_of_other_formulas": [{"formula": "SrRh3Si2", "space_group": "Imma", "share_of_atoms": 0.5, "formation_energy_eV_per_atom": -0.95, "structure_is_from": "our own calculations"}, {"formula": "Sr2Ge", "space_group": "Pnma", "share_of_atoms": 0.25, "formation_energy_eV_per_atom": -0.665, "structure_is_from": "the Materials Project"}, {"formula": "Sr3Rh2Ge2", "space_group": "Pbcm", "share_of_atoms": 0.146, "formation_energy_eV_per_atom": -0.675, "structure_is_from": "Alexandria"}, {"formula": "SrRh2Ge2", "space_group": "I4/mmm", "share_of_atoms": 0.104, "formation_energy_eV_per_atom": -0.853, "structure_is_from": "the Materials Project"}], "energy_above_that_mixture_meV_per_atom": 36}, "notes_on_the_results": {"notes": ["The strongest bonds, judged by their lengths, form layers, and the shortest contact between those is Sr–Sr at 4.45 Å.", "The formation energy is relative to fcc Sr (ferromagnetic in r²SCAN+rVV10, unlike the real metal; the moments lower that metal by about 8 meV per Sr atom), fcc Rh, diamond Ge and diamond Si.", "No lower state came from starting with parallel or opposed spins.", "The Sr–Sr contact of 4.45 Å isn't counted as a bond, but is at most 5% longer than the bonds in Sr metal, so the crystal's bonding may well be three-dimensional after all."]}, "run_times": {"relaxation_and_ground_state": ["The learned potential PET-MAD, first guess at the structure, which DFT may not use (6 atoms): 12 s on 4 vCPUs (AMD EPYC).", "r²SCAN+rVV10 single point, 9 runs: from 9 s (6 atoms, 216 k-points, light settings) to 80 s (12 atoms, 128 k-points, spin-polarised, light settings) on 4 vCPUs (AMD EPYC), summing to 3.5 min.", "r²SCAN+rVV10 single point, 2 runs (12 atoms, 108 k-points, spin-polarised, light settings): 15 to 25 s each on 16 vCPUs (AMD EPYC).", "r²SCAN+rVV10 relaxation (6 atoms, 294 k-points, 7 steps): 25 s on 4 vCPUs (AMD EPYC).", "r²SCAN+rVV10 relaxation (6 atoms, 576 k-points, 7 steps): 17 s on 16 vCPUs (AMD EPYC).", "r²SCAN+rVV10 single point with band energies (6 atoms, 294 k-points, bands at 160 k-points): 8 s on 16 vCPUs (AMD EPYC).", "Together these used 34 vCPU-minutes."]}}